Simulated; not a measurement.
{"film": "amorphous In–Hf oxide (In:Hf = 5:1)", "defect": "one added H", "series": "Added H atoms in amorphous In–Hf oxide (In:Hf = 5:1), from site to site", "method": "Plane-wave PAW DFT in our DFT code, at the one k-point (¼, ¼, ¼) and at the film's own fixed lattice. r²SCAN found the structures, with the middle of a smooth cutoff at 330 eV in the searches and then at 540 eV. HSE06, DD-PBE0 and HISS are single points at those structures, at 510 eV. DD-PBE0 has 1/ε∞ = 0.243 of exact exchange, by the film's calculated ε∞, and HISS is a double range-separated hybrid. An even number of electrons was relaxed without spin, and then tested for a lower magnetic state in r²SCAN, but in the hybrids only at saddles with a narrow gap. \"HSE06, relaxed\" is no single point, but has each structure converged again in HSE06. At each charge DFT relaxed starting structures about the site, and for a full shell that stayed there a learned potential proposed more. The lowest form at the site was taken, which needn't be the lowest in the cell. Where hops were searched, it then settled, step by step, into any lower minimum that it reaches with its electrons kept, either over less than 0.2 eV or, if that minimum is no hop away, by a way no higher than its lowest hop. Values are for the settled form unless they say otherwise. H was searched throughout one sphere, of radius 3.5 Å about an O, so its forms lie at different places. At +1 it's a hydroxyl. At −1 it was searched as H⁻ on metal, and separately as a hydroxyl beside two electrons that metals trap within 4.2 Å of the H, and a level takes the lower of those in each method unless it says otherwise. That second search mostly began by drawing two metals together as the O between them made way, or by making room for a lone pair on any Sn, Sb or Ge. It had no learned potential, hops or settling, so how fast its form arises is unknown, and charge 0 wasn't started from it. A hop moves an O or H by over 1.5 Å to another site, or changes what an H is bonded to. It keeps any trapped electrons at every minimum and saddle on its way, and in r²SCAN has a barrier back of at least 0.15 eV. Its barrier is r²SCAN's highest saddle over the start, with no zero-point energy or correction for images. Where it has several, those within 0.1 eV of that one were tested too, and some lower ones, as where its prefactor is large. Its rate adds the waiting time over any of them that lengthens the wait by a quarter or more in some method. An untested one may still be the slowest. A rate is along that one way, and counts no time in any minimum but the start. A hop's end may fall further. A single hop may be undone, so these aren't the activation energies of diffusion. Climbing-image nudged elastic bands (NEBs) ran towards the likeliest neighbouring minima. A saddle was sought at each hump, and any that converged was relaxed down both sides, until saddles, or NEBs with no hump, joined the two ends, or a few rounds had run. The lowest hops found are given, with each sort of end in turn. Rates are from harmonic transition-state theory with quantum modes and no thermal expansion, times Skodje and Truhlar's tunnelling factor for a parabolic barrier. A prefactor is one saddle's rate divided by exp(−barrier/kT), so it includes the zero-point energy, which the barrier leaves out. Every method's rate has r²SCAN's prefactor, in which any other mode within 15 cm⁻¹ of zero counts as 15. The modes are the whole cell's, at the lower cutoff. Structures and charges are r²SCAN's. A metal counts as bonded to O and to H within 2.65 and 2.45 Å for In and 2.75 and 2.45 Å for Hf. A bond to O is broken or made if it passes that by 0.15 Å on both sides. Coordinates are in Å from the O, the vacant site, the H or the middle of two H.", "film's_making": "The film is modelled by 6 cubic and periodic cells of 155 atoms, with no surface and no hydrogen of their own. They're fully oxidised (In at +3, Hf at +4), so no cation dopes them, and they have no carriers. A learned potential cooled each from a melt, at 30 K/ps from 1,900 to 700 K, at no pressure. Its cations began mixed at random, and cells so small can't show whether they would separate. 5 more of this film's cells were dropped for beginning to crystallise. r²SCAN relaxed the cells to zero pressure, though a cube keeps a shear stress, mostly of 1 to 2 GPa, and aged them: it put a vacancy (neutral, and +2) or a proton at each O, or a hydride beside each metal atom, relaxed, undid that and relaxed again, and kept forms that were over 0.04 eV lower with no O–O or metal–metal bond. A wider search can still find lower ones. A sputtered or ALD film isn't made so, and its structure may differ.", "known_errors": "A random sample of defects was repeated, across some tens of amorphous oxides of In or Sn with various other cations. At the same structures, 55 r²SCAN barriers differed in VASP by 0.04 eV (root mean square; 5% of their mean). Against the RPA at the same structures, 227 barriers differed by 14% of their mean in r²SCAN, 8% in HSE06, 7% in DD-PBE0 and 18% in HISS (root mean squares). On average r²SCAN's were 7% lower, and HISS's 7% higher. The following tests are of the same methods in amorphous In–Ga–Zn oxides, and not in this film. At 34 sites r²SCAN's search was repeated with twice the effort and another seed. Of their 50 lowest barriers, 37 stayed within 0.05 eV. The rest moved by a median of 24%, and three several-fold, mostly as the defect began in another form. At the full cutoff and with opposite finite differences, 12 hops' r²SCAN prefactors moved by 0.08 of a decade (root mean square; 20%), but the harmonic approximation itself wasn't tested. Converged again in cells eight times as large, in r²SCAN at the lower cutoff, 61 barriers moved by 0.10 eV (root mean square; 12% of their mean), and most where the defect rearranges the film widely. Nine more had saddles whose filled level lay over r²SCAN's conduction edge or within 0.3 eV of it, and at least four of those ionised. Even with their electrons kept at the defect, the nine fell by 25% on average (17% in HSE06 at those structures), and two by over 75%. ", "lab_check": "Nothing that this method gives for defects in this film has been checked against measurements. Against six measured amorphous oxides with Sn or Mg, HSE06's gaps were on average 31% too narrow, and HISS's and DD-PBE0's 12 and 15% off (root mean squares). What follows is of the same method in oxides of In, Ga and Zn alone. We found no measurement of single hops in a film, or of H⁻'s, so only H⁺'s long-range diffusion was tested. For H⁺ in crystalline In₂O₃, HSE06's diffusivity at 450 °C was 6 times the measured one, within our bar of 30 times, but its activation energy was 44% (0.21 eV) too high, which misses our bar of 25%. In amorphous InGaZnO₄, HSE06's diffusivity (a geometric mean of eight cells) was off from four measured ones by a factor of 12 (from the logarithms' root mean square), within the bar of 30, being about 12 times too low at 100 °C and 19 times too high at 400. Its activation energy was 54% (0.44 eV) over the slope through those four, which misses the bar of 25%, and the other methods' were 46 to 68% over. The search was widened after the first comparison, in which HSE06 had a factor of 14 and 61%. The four are from one study, by way of a later paper's figure, of films rich in H whose ratio we took to be 1:1:1, and don't lie on one line: deuterium's slope up to 200 °C is 0.89 eV, and H's from 300 °C is 1.29. In crystalline ZnO, where we set no bar as measured slopes disagree, HSE06's diffusivity at 300 °C was about 85 times two measured ones, which traps may lower. Models of films' anneals and transistors' drift that were built on like calculations have missed their tests against measurements.", "cell": {"atoms": "In50 Hf10 O95", "side_Å": 12.62, "film's_density_g/cm³": 7.47}, "site": "cell 2, site 71, an O that was chosen at random, apart from its cell's others", "charges": [{"charge": "+1", "start": {"hydrogen_is": "a hydroxyl", "hydrogen": [{"nearest_O_Å": 1.015, "next_O_Å": 1.52, "between_those_O_Å": 2.53, "nearest_O's_metals": "In at 2.10 Å (6 O), In at 2.24 Å (6 O), In at 2.36 Å (6 O)", "Bader_charge_e": 0.6}]}, "search": "36 relaxations at neighbouring places, 87 NEBs and 94 saddles, after pooling with another search in this cell", "hops": [{"hop": "the proton moves to another O", "found_by": "the search from cell 2, site 123, which reached this same start", "saddles_on_the_way": 2, "at_the_highest": "H turns on its O", "H_moves_Å": [1.82], "film's_change": {"furthest_move": "In by 0.65 Å", "move_over_0.5_Å": "1 In", "bonds_broken": "1 In–O", "bonds_made": "1 Hf–O"}, "saddle": {"its_unstable_mode_moves_most": "H", "hydrogen": [{"nearest_O_Å": 0.974, "next_O_Å": 1.95, "between_those_O_Å": 2.72, "nearest_O's_metals": "In at 2.11 Å (5 O), In at 2.32 Å (6 O), In at 2.36 Å (6 O)", "Bader_charge_e": 0.58}], "atoms_within_3.5_Å_of_the_moving_H_xyz": "H 0.00 0.00 0.00; O 0.70 -0.36 -0.58; O -1.45 1.27 -0.26; In -0.78 -0.85 -2.00; O -0.52 -1.91 1.31; O 1.16 1.27 1.72; In 2.47 1.03 0.01; Hf 0.77 -0.88 2.44; In -0.84 1.92 1.76; O 2.46 -1.08 1.32; O 1.49 2.21 -1.45; O -0.42 1.08 -2.88; In 2.35 -2.04 -0.57; O -1.09 -0.06 3.02; Hf -0.63 2.76 -1.58; O -2.15 -2.25 -1.31; O 0.71 -3.29 -0.86; O 2.98 -0.40 -1.79", "imaginary_wavenumber_cm⁻¹": 188}, "end": {"hydrogen_is": "a hydroxyl", "hydrogen": [{"nearest_O_Å": 0.984, "next_O_Å": 1.77, "between_those_O_Å": 2.71, "nearest_O's_metals": "In at 2.22 Å (6 O), Hf at 2.28 Å (7 O), In at 2.33 Å (6 O)", "Bader_charge_e": 0.59}]}, "end_over_the_start_eV": {"r²SCAN": 0.11, "HSE06": 0.09, "DD-PBE0": 0.08, "HISS": 0.05, "HSE06, relaxed": 0.07}, "barrier_eV": {"HSE06": 0.27, "DD-PBE0": 0.27, "HISS": 0.24, "HSE06, relaxed": 0.27}, "barrier's_range_across_methods": {"eV": 0.04, "percent_of_their_mean": 13}, "zero-point_change_eV": -0.01, "rates": {"100 °C": {"prefactor_THz": 4.2, "log10_of_the_rate_per_second": {"r²SCAN": 8.9, "HSE06": 9.0, "DD-PBE0": 9.0, "HISS": 9.4, "HSE06, relaxed": 9.0}, "range_in_decades": 0.5, "H's_rate_over_D's": 1.1}, "250 °C": {"prefactor_THz": 4.7, "log10_of_the_rate_per_second": {"r²SCAN": 10.0, "HSE06": 10.1, "DD-PBE0": 10.1, "HISS": 10.3, "HSE06, relaxed": 10.1}, "range_in_decades": 0.3, "H's_rate_over_D's": 1.0}, "400 °C": {"prefactor_THz": 5.1, "log10_of_the_rate_per_second": {"r²SCAN": 10.6, "HSE06": 10.7, "DD-PBE0": 10.7, "HISS": 10.9, "HSE06, relaxed": 10.7}, "range_in_decades": 0.3, "H's_rate_over_D's": 1.1}}}, {"hop": "the proton moves to another O", "saddles_on_the_way": 2, "at_the_highest": "H turns on its O", "H_moves_Å": [2.78], "film's_change": {"furthest_move": "O by 0.80 Å", "move_over_0.5_Å": "4 O and 2 In", "bonds_broken": "3 In–O and 1 Hf–O", "bonds_made": "3 In–O and 2 Hf–O"}, "saddle": {"its_unstable_mode_moves_most": "H", "hydrogen": [{"nearest_O_Å": 0.968, "next_O_Å": 1.83, "between_those_O_Å": 2.63, "nearest_O's_metals": "In at 2.13 Å (5 O), Hf at 2.14 Å (7 O)", "Bader_charge_e": 0.58}], "atoms_within_3.5_Å_of_the_moving_H_xyz": "H 0.00 0.00 0.00; O -0.50 0.77 0.30; O 0.74 -0.62 -1.55; In -1.26 -1.40 -1.20; O -0.14 -2.25 0.54; Hf 1.00 2.03 1.16; O 1.41 0.20 2.16; O 0.92 2.27 -1.09; In 1.87 -1.67 1.00; O -2.55 -0.92 0.43; In -2.36 1.08 1.30; In 2.39 0.72 -1.60; In -0.94 2.10 -1.99; O -2.16 0.51 -2.42; O -1.01 2.65 1.79; O 2.86 1.73 0.38", "imaginary_wavenumber_cm⁻¹": 416}, "end": {"hydrogen_is": "a hydroxyl", "hydrogen": [{"nearest_O_Å": 0.98, "next_O_Å": 1.79, "between_those_O_Å": 2.65, "nearest_O's_metals": "Hf at 2.14 Å (7 O), In at 2.17 Å (5 O), In at 2.48 Å (7 O)", "Bader_charge_e": 0.6}]}, "end_over_the_start_eV": {"r²SCAN": 0.08, "HSE06": 0.03, "DD-PBE0": 0.03, "HISS": 0.02, "HSE06, relaxed": 0.01}, "barrier_eV": {"HSE06": 0.43, "DD-PBE0": 0.43, "HISS": 0.41, "HSE06, relaxed": 0.42}, "barrier's_range_across_methods": {"eV": 0.09, "percent_of_their_mean": 21}, "zero-point_change_eV": 0.0, "other_saddles_that_slow_it": [{"over_r²SCAN's_highest_eV": {"r²SCAN": 0.0, "HSE06": 0.04, "DD-PBE0": 0.04, "HISS": 0.11}, "imaginary_wavenumber_cm⁻¹": 100, "zero-point_change_eV": 0.0, "prefactor_THz": {"100 °C": 2.4, "250 °C": 2.6, "400 °C": 2.9}}], "rates": {"100 °C": {"prefactor_THz": 15.0, "log10_of_the_rate_per_second": {"r²SCAN": 5.7, "HSE06": 6.0, "DD-PBE0": 6.0, "HISS": 5.4, "HSE06, relaxed": 6.2}, "range_in_decades": 0.8, "H's_rate_over_D's": 1.0}, "250 °C": {"prefactor_THz": 18.0, "log10_of_the_rate_per_second": {"r²SCAN": 7.6, "HSE06": 7.9, "DD-PBE0": 7.9, "HISS": 7.4, "HSE06, relaxed": 8.0}, "range_in_decades": 0.6, "H's_rate_over_D's": 1.0}, "400 °C": {"prefactor_THz": 21.0, "log10_of_the_rate_per_second": {"r²SCAN": 8.7, "HSE06": 8.9, "DD-PBE0": 8.9, "HISS": 8.6, "HSE06, relaxed": 9.0}, "range_in_decades": 0.4, "H's_rate_over_D's": 1.0}}, "notes": ["Its rates, and H's over D's (in r²SCAN), count the other saddle given too, while the barrier and the prefactor beside them are those of r²SCAN's highest alone. A height over it is from single points at both saddles, as the search left them, with spin tested only at a narrow gap. Relaxed HSE06 takes HSE06's."]}, {"hop": "the proton moves to another O", "saddles_on_the_way": 2, "H_moves_Å": [2.6], "film's_change": {"furthest_move": "In by 0.93 Å", "move_over_0.5_Å": "3 In and 4 O", "bonds_broken": "5 In–O and 1 Hf–O", "bonds_made": "3 In–O and 2 Hf–O"}, "saddle": {"its_unstable_mode_moves_most": "H", "hydrogen": [{"nearest_O_Å": 0.985, "next_O_Å": 1.9, "between_those_O_Å": 2.74, "nearest_O's_metals": "In at 2.19 Å (6 O), Hf at 2.20 Å (7 O), In at 2.29 Å (6 O)", "Bader_charge_e": 0.57}], "atoms_within_3.5_Å_of_the_moving_H_xyz": "H 0.00 0.00 0.00; O 0.66 -0.60 0.42; O -1.85 0.45 0.06; In -0.89 -0.52 1.98; O -0.73 -0.82 -2.14; In 0.73 0.63 -2.23; O 0.41 1.17 2.18; O 2.31 0.81 -0.87; In 0.22 -2.51 -0.78; O 0.03 2.46 -1.02; Hf 2.28 0.55 1.35; O -1.21 -2.37 0.80; O 2.16 -2.02 -1.42; Hf -2.87 -0.39 -1.55; In -2.18 2.52 -0.49; In 0.58 3.22 0.97", "imaginary_wavenumber_cm⁻¹": 44}, "end": {"hydrogen_is": "a hydroxyl", "hydrogen": [{"nearest_O_Å": 0.979, "next_O_Å": 1.84, "between_those_O_Å": 2.77, "nearest_O's_metals": "Hf at 2.16 Å (7 O), In at 2.20 Å (6 O)", "Bader_charge_e": 0.58}]}, "end_over_the_start_eV": {"r²SCAN": 0.23, "HSE06": 0.25, "DD-PBE0": 0.24, "HISS": 0.3, "HSE06, relaxed": 0.19}, "barrier_eV": {"HSE06": 0.79, "DD-PBE0": 0.78, "HISS": 0.92, "HSE06, relaxed": 0.78}, "barrier's_range_across_methods": {"eV": 0.21, "percent_of_their_mean": 27}, "zero-point_change_eV": -0.02, "rates": {"100 °C": {"prefactor_THz": 13.0, "log10_of_the_rate_per_second": {"r²SCAN": 3.6, "HSE06": 2.4, "DD-PBE0": 2.6, "HISS": 0.7, "HSE06, relaxed": 2.6}, "range_in_decades": 2.9, "H's_rate_over_D's": 0.8}, "250 °C": {"prefactor_THz": 13.0, "log10_of_the_rate_per_second": {"r²SCAN": 6.3, "HSE06": 5.5, "DD-PBE0": 5.6, "HISS": 4.3, "HSE06, relaxed": 5.6}, "range_in_decades": 2.1, "H's_rate_over_D's": 0.9}, "400 °C": {"prefactor_THz": 14.0, "log10_of_the_rate_per_second": {"r²SCAN": 7.9, "HSE06": 7.2, "DD-PBE0": 7.3, "HISS": 6.3, "HSE06, relaxed": 7.3}, "range_in_decades": 1.6, "H's_rate_over_D's": 0.9}}}, {"hop": "the proton moves to another O", "saddles_on_the_way": 1, "at_the_highest": "a rearrangement on the way", "H_moves_Å": [2.53], "film's_change": {"furthest_move": "In by 1.47 Å", "move_over_0.5_Å": "4 In, 7 O and 1 Hf", "bonds_broken": "10 In–O", "bonds_made": "7 In–O and 3 Hf–O"}, "saddle": {"its_unstable_mode_moves_most": "O", "hydrogen": [{"nearest_O_Å": 0.975, "next_O_Å": 1.96, "between_those_O_Å": 2.92, "nearest_O's_metals": "In at 2.14 Å (6 O), In at 2.33 Å (6 O), Hf at 2.50 Å (7 O)", "Bader_charge_e": 0.55}], "moving_O's_metals": "In at 2.04 Å (6 O), In at 2.09 Å (6 O), In at 2.15 Å (6 O)", "imaginary_wavenumber_cm⁻¹": 35}, "end": {"hydrogen_is": "a hydroxyl", "hydrogen": [{"nearest_O_Å": 1.042, "next_O_Å": 1.5, "between_those_O_Å": 2.53, "nearest_O's_metals": "Hf at 2.25 Å (7 O), In at 2.27 Å (6 O), In at 2.38 Å (5 O)", "Bader_charge_e": 0.63}]}, "end_over_the_start_eV": {"r²SCAN": 0.43, "HSE06": 0.38, "DD-PBE0": 0.38, "HISS": 0.4, "HSE06, relaxed": 0.35}, "barrier_eV": {"HSE06": 0.88, "DD-PBE0": 0.88, "HISS": 0.94, "HSE06, relaxed": 0.87}, "barrier's_range_across_methods": {"eV": 0.07, "percent_of_their_mean": 8}, "zero-point_change_eV": -0.01, "rates": {"100 °C": {"prefactor_THz": 14.0, "log10_of_the_rate_per_second": {"r²SCAN": 1.5, "HSE06": 1.3, "DD-PBE0": 1.3, "HISS": 0.5, "HSE06, relaxed": 1.4}, "range_in_decades": 1.0, "H's_rate_over_D's": 0.8}, "250 °C": {"prefactor_THz": 17.0, "log10_of_the_rate_per_second": {"r²SCAN": 4.9, "HSE06": 4.7, "DD-PBE0": 4.8, "HISS": 4.2, "HSE06, relaxed": 4.9}, "range_in_decades": 0.7, "H's_rate_over_D's": 0.8}, "400 °C": {"prefactor_THz": 19.0, "log10_of_the_rate_per_second": {"r²SCAN": 6.8, "HSE06": 6.7, "DD-PBE0": 6.7, "HISS": 6.3, "HSE06, relaxed": 6.8}, "range_in_decades": 0.5, "H's_rate_over_D's": 0.8}}}], "notes": ["It also shifts to and from a neighbouring place, over less than 0.2 eV and with too low a barrier back to count as a hop."]}, {"charge": "−1", "start": {"hydrogen_is": "H on metal", "hydrogen": [{"nearest_O_Å": 2.394, "its_metals": "In at 1.83 Å (6 O), In at 1.86 Å (5 O), Hf at 2.28 Å (7 O)", "Bader_charge_e": -0.49}]}, "search": "22 relaxations at neighbouring places, 12 NEBs and 19 saddles", "ionising": "It can give electrons to the conduction band, as it becomes a hydroxyl. In r²SCAN the lowest such way found has its top 1.10 eV over the start. That is only an upper bound, and has no rate, since the band lies well over its true edge at this k-point. That way is lower than any hop that was found at this charge, so in r²SCAN it would probably ionise first.", "hops": [{"hop": "from H on metal to a hydroxyl", "saddles_on_the_way": 1, "H_moves_Å": [3.53], "film's_change": {"furthest_move": "In by 0.33 Å"}, "saddle": {"its_unstable_mode_moves_most": "H", "hydrogen": [{"nearest_O_Å": 1.378, "next_O_Å": 2.43, "between_those_O_Å": 2.84, "nearest_O's_metals": "Hf at 2.05 Å (6 O), In at 2.06 Å (6 O), In at 2.59 Å (6 O)", "its_metals": "In at 1.86 Å (6 O), In at 2.12 Å (5 O)", "Bader_charge_e": -0.07}], "atoms_within_3.5_Å_of_the_moving_H_xyz": "H 0.00 0.00 0.00; O -0.71 -0.19 -1.16; In 1.38 1.17 -0.45; In 0.67 -0.95 1.77; O -1.79 1.30 1.00; Hf 0.41 -1.84 -1.63; In -2.45 -0.63 -0.14; O 1.35 -2.25 0.15; O -1.36 -1.80 1.38; O -0.15 2.78 -0.12; O 1.70 -0.32 -2.37; Hf -0.25 2.43 2.01; O 0.15 0.75 3.15; O 1.78 2.43 1.40; In -2.06 2.51 -0.89; O -1.05 -3.08 -0.96", "imaginary_wavenumber_cm⁻¹": 1329}, "end": {"hydrogen_is": "a hydroxyl", "hydrogen": [{"nearest_O_Å": 1.001, "next_O_Å": 1.71, "between_those_O_Å": 2.68, "nearest_O's_metals": "In at 2.16 Å (6 O), Hf at 2.17 Å (6 O), In at 2.51 Å (6 O)", "Bader_charge_e": 0.62}], "trapped_electrons": {"of_the_highest_filled_level": "In with 6 O has 20% (and gains 0.61 e), In with 5 O has 13% (and gains 0.31 e)", "closest_of_those_metals": "In–In at 2.91 Å, against 3.56 in the perfect film"}}, "end_over_the_start_eV": {"r²SCAN": -0.33, "HSE06": -0.35, "DD-PBE0": -0.34, "HISS": -0.1, "HSE06, relaxed": -0.37}, "barrier_eV": {"HSE06": 1.19, "DD-PBE0": 1.2, "HISS": 1.41, "HSE06, relaxed": 1.19}, "barrier's_range_across_methods": {"eV": 0.22, "percent_of_their_mean": 17}, "zero-point_change_eV": -0.08, "rates": {"100 °C": {"prefactor_THz": 550.0, "log10_of_the_rate_per_second": {"HSE06": -1.4, "DD-PBE0": -1.5, "HISS": -4.2, "HSE06, relaxed": -1.3}, "range_in_decades": 2.9, "H's_rate_over_D's": 4.8}, "250 °C": {"prefactor_THz": 150.0, "log10_of_the_rate_per_second": {"HSE06": 2.7, "DD-PBE0": 2.6, "HISS": 0.6, "HSE06, relaxed": 2.7}, "range_in_decades": 2.1, "H's_rate_over_D's": 2.4}, "400 °C": {"prefactor_THz": 93.0, "log10_of_the_rate_per_second": {"HSE06": 5.0, "DD-PBE0": 5.0, "HISS": 3.4, "HSE06, relaxed": 5.1}, "range_in_decades": 1.6, "H's_rate_over_D's": 1.9}}, "notes": ["At the saddle, in r²SCAN, the highest filled level lies over the conduction edge or within 0.3 eV of it, so in a larger cell the band may take its electrons.", "At the end, in r²SCAN and HSE06, the highest filled level lies over the conduction edge or within 0.3 eV of it, so in a larger cell the band may take its electrons."]}, {"hop": "H moves among the metals", "saddles_on_the_way": 1, "H_moves_Å": [2.16], "film's_change": {"furthest_move": "O by 1.56 Å", "move_over_0.5_Å": "4 O", "bonds_broken": "5 In–O", "bonds_made": "3 In–O"}, "saddle": {"its_unstable_mode_moves_most": "H", "hydrogen": [{"nearest_O_Å": 2.211, "its_metals": "In at 1.71 Å (4 O), In at 2.32 Å (6 O)", "Bader_charge_e": -0.37}], "atoms_within_3.5_Å_of_the_moving_H_xyz": "H 0.00 0.00 0.00; In 1.26 -0.78 0.85; O -0.19 0.23 -2.19; O -1.53 1.68 -0.06; In -1.98 -0.27 -1.18; O 0.50 1.14 2.23; In 1.46 1.51 -1.73; O 1.87 -1.76 -0.96; O -1.71 -2.24 0.14; Hf -0.02 2.73 0.96; O 0.59 -1.86 2.46; O 1.92 2.51 0.24; Hf 0.83 -1.44 -2.71; O 0.06 3.11 -1.23; O 3.09 -0.05 1.38; O -3.39 -0.05 0.42; O -0.56 -2.68 -2.08", "imaginary_wavenumber_cm⁻¹": 291}, "end": {"hydrogen_is": "H on metal", "hydrogen": [{"nearest_O_Å": 2.372, "its_metals": "In at 1.79 Å (4 O), In at 2.11 Å (5 O)", "Bader_charge_e": -0.41}]}, "end_over_the_start_eV": {"r²SCAN": 1.29, "HSE06": 1.26, "DD-PBE0": 1.26, "HISS": 1.29, "HSE06, relaxed": 1.25}, "barrier_eV": {"HSE06": 1.52, "DD-PBE0": 1.52, "HISS": 1.62, "HSE06, relaxed": 1.45}, "barrier's_range_across_methods": {"eV": 0.17, "percent_of_their_mean": 11}, "zero-point_change_eV": -0.06, "rates": {"100 °C": {"prefactor_THz": 2500.0, "log10_of_the_rate_per_second": {"r²SCAN": -5.4, "HSE06": -5.2, "DD-PBE0": -5.2, "HISS": -6.5, "HSE06, relaxed": -4.2}, "range_in_decades": 2.3, "H's_rate_over_D's": 1.5}, "250 °C": {"prefactor_THz": 2200.0, "log10_of_the_rate_per_second": {"r²SCAN": 0.5, "HSE06": 0.7, "DD-PBE0": 0.7, "HISS": -0.3, "HSE06, relaxed": 1.4}, "range_in_decades": 1.7, "H's_rate_over_D's": 1.4}, "400 °C": {"prefactor_THz": 2100.0, "log10_of_the_rate_per_second": {"r²SCAN": 3.8, "HSE06": 3.9, "DD-PBE0": 3.9, "HISS": 3.2, "HSE06, relaxed": 4.5}, "range_in_decades": 1.3, "H's_rate_over_D's": 1.3}}, "notes": ["Its prefactor is unusually large, as the modes are much softer at the saddle. The harmonic rate may be too high."]}]}], "note_on_the_runs": "A run of rough relaxations has up to four, with the time of all and the steps of the longest.", "run_times": ["rough r²SCAN relaxations of a search, in our DFT code, 18 runs (156 atoms): 177 to 1,137 s each on 4 vCPUs (AMD EPYC, Intel Xeon).", "rough r²SCAN bands, with their saddles and descents, in our DFT code, 147 runs (156 atoms): 185 to 11,468 s each on 4 vCPUs (AMD EPYC, AMD EPYC 9755, Intel Xeon).", "r²SCAN saddle search and single point, in our DFT code, 11 runs (156 atoms): 255 to 683 s each on 8 vCPUs (AMD EPYC, AMD EPYC 9755, Intel Xeon).", "a rough r²SCAN saddle and its descents, in our DFT code, 2 runs (156 atoms): 220 to 247 s each on 4 vCPUs (AMD EPYC).", "single points in HSE06, DD-PBE0, HISS, with the search for lower states, in our DFT code, 16 runs (156 atoms): 42 to 114 s each on one H100.", "HSE06 saddle search and single point, in our DFT code, 8 runs (156 atoms): 30 to 79 s each on one H100.", "r²SCAN relaxation and single point, in our DFT code, 8 runs (156 atoms): 213 to 1,274 s each on 8 vCPUs (AMD EPYC, AMD EPYC 9755, Intel Xeon).", "HSE06 relaxation and single point, in our DFT code, 8 runs (156 atoms): 25 to 35 s each on one H100.", "the whole cell's rough r²SCAN force constants, by finite differences, in our DFT code, 12 runs (156 atoms): 167 to 234 s each on one H100.", "single points in r²SCAN, HSE06, DD-PBE0, HISS, with the search for lower states, in our DFT code, 2 runs (156 atoms): 52 to 84 s each on one H100."]}